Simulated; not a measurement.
{"formula": "Rb2Cu2PaSe4", "space_group": "C2/m", "property": "magnetic ground state among collinear orders", "method": {"name": "r²SCAN+rVV10", "program": "dft", "known_error": "On compounds of Ce, Yb and the actinides in our tests, it told rightly whether a magnet has a net moment or is an antiferromagnet in 29 of 41, and gave moments to 30 of 43 that have no magnetic order. Its competing phases and elements may have used any of our builds. Put on one zero, their energies agreed within 0.13 meV per atom in nine of ten, but about one magnetic run in fifty ended in another state."}, "notes": ["The moments are spins alone, and a site's is that within a sphere whose radius is about 0.4 of its atom's shortest bond.", "The values with spin–orbit coupling rest on a further run, with no atom moved and the spins started along c. All the others leave it out.", "Few compounds of Pa have been made, so a missing competing phase is likelier than usual.", "A partly filled 5f shell has several states in r²SCAN, and a calculation can end in one that is up to 0.1 eV per atom above the lowest, with another gap and another ranking of the magnetic orders.", "The moments on protactinium are the spins alone, without the orbital moment, which opposes the spin and is usually as large or larger. The real moments on protactinium, and their order, may be quite different, or they may vanish.", "r²SCAN puts the filled 5f levels of protactinium too high and the empty ones too low, so the real gap may be much wider than r²SCAN's.", "With spin–orbit coupling a gap in r²SCAN+rVV10 is usually too narrow, so it needn't be nearer the real one than the gap without."], "caution": "Some of these results are doubtful; see the notes after them.", "values": {"magnetic_order": "antiferromagnetic", "kind_of_order_is_decided_in_this_method": true, "net_moment_μB_per_formula_unit": 0.0, "site_moments_μB": {"Pa": [0.98, -0.98]}, "with_spin_orbit": {"sizes_of_spin_moments_μB": {"Pa": 0.89}}, "without_it_on_the_same_k_points": {"sizes_of_spin_moments_μB": {"Pa": 0.98}}}, "structure": {"cell": {"a": 14.985, "b": 4.135, "c": 8.034, "beta": 109.11}, "sites": [["Rb", "4i", 0.1376, 0, 0.5619], ["Cu", "4i", 0.3192, 0, 0.0118], ["Pa", "2a", 0, 0, 0], ["Se", "4i", 0.1997, 0, 0.1703], ["Se", "4i", 0.4779, 0, 0.2339]], "relaxed_in": "r²SCAN+rVV10", "starting_structure": "a calculated one from the Alexandria database"}, "ground_state": {"method": "r²SCAN+rVV10", "program": "dft", "energy_above_hull_meV_per_atom": 0}, "notes_on_the_results": {"notes": ["By their coarse meshes of k-points, the list's energies can be several meV off.", "Spins are opposed in all of the Pa–Pa pairs at 4.13 Å. The spins form alternating (110) layers, 4.0 Å apart.", "This is the lowest state found from ten collinear starts. The list's distances and energies, per Pa, are from rougher runs with fewer k-points, on the structure relaxed from parallel spins. With the two compared states relaxed and with the full k-points, this state lies 13.3 meV per Pa below parallel spins. The order that is lowest in the list ends 10.6 meV per Pa above this one. The list leaves out further states, from +1.9 up. In the list, the states at −0.7 and 0 are metals.", "This order ends lower than in the list, after a relaxation that strains the crystal by up to 2.4%.", "The ground state's band edges weren't searched for again with spin–orbit coupling, so its gap with that may be too wide."]}}